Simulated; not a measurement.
{"formula": "Ti6C3O2", "space_group": "C2/m", "property": "plasma frequency and Fermi velocity", "method": {"name": "r²SCAN", "program": "The DFT code and BoltzTraP2 26.3.1", "known_error": "In our tests on 28 metals, its plasma frequencies missed the measured ones by 13% in the median and were mostly too high, most of all in the magnets Fe and FeSn, at 1.7 and 2.6 times the measured."}, "notes": ["BoltzTraP2 interpolated the bands from 4069 irreducible k-points. The sums over the Fermi surface are at 300 K, without spin–orbit coupling. The plasma frequency is Drude's, unscreened. All electrons are taken to have one mean free path λ, which isn't calculated. Correlations that make electrons heavier are left out."], "structure": {"cell": {"a": 5.267, "b": 9.107, "c": 5.247, "beta": 109.56}, "sites": [["Ti", "4i", 0.2456, 0, 0.7706], ["Ti", "8j", 0.2406, 0.1725, 0.238], ["C", "2a", 0, 0, 0], ["C", "4g", 0, 0.334, 0], ["O", "4h", 0, 0.1661, 0.5]], "relaxed_in": "r²SCAN", "starting_structure": "a calculated one from the Alexandria database"}, "values": {"plasma_frequency_eV": 2.91, "rms_fermi_velocity_1e5_m_per_s": 3.38, "resistivity_times_mean_free_path_1e-16_ohm_m2": 21.4, "lowest_plasma_frequency_eV": 2.61, "highest_plasma_frequency_eV": 3.14, "resistivity_times_mean_free_path_along_best_axis_1e-16_ohm_m2": 18.9, "resistivity_times_mean_free_path_along_worst_axis_1e-16_ohm_m2": 24.4}, "ground_state": {"method": "r²SCAN", "program": "dft", "energy_above_hull_meV_per_atom": 0, "magnetic_order": "none"}, "notes_on_the_results": {"notes": ["The plasma frequency is 3.14 eV at 2° from a, 2.95 along b and 2.61 at 2° from the normal to the ab plane, with a root mean square of 2.91.", "The resistivity times λ is 18.9 × 10⁻¹⁶ Ω m² along a, 21.6 along b and 24.4 normal to the ab plane, with a harmonic mean of 21.4."]}, "run_times": {"this_property": ["r²SCAN single point with band energies, 8 runs (11 atoms, 448 k-points): from 9 s (bands at 183 k-points) to 29 s (bands at 2,035 k-points) on 16 vCPUs (AMD EPYC), summing to 2.1 min.", "BoltzTraP2, band interpolation and Boltzmann transport, 3 runs (11 atoms, 6 bands): from 3 s (183 irreducible k-points) to 8 s (1,241 irreducible k-points) on 4 vCPUs (AMD EPYC), summing to 14 s.", "BoltzTraP2, band interpolation and Boltzmann transport (11 atoms, 6 bands, 4,069 irreducible k-points): 55 s on 32 vCPUs (AMD EPYC).", "Together these used 64 vCPU-minutes."]}}